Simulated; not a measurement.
{"formula": "C11H12N6O3", "space_group": "Cc", "property": "Bader charges", "method": {"name": "r²SCAN+rVV10, with Bader's analysis of the density", "program": "our DFT code", "known_error": "In our tests on over 100 crystals, our DFT code's and VASP's mean charges of an element differed by 0.01 e in the median, and by about 0.3 e at most, in perchlorates, where our DFT code's match a calculation with all the electrons."}, "notes": ["Sites are numbered by element in the order of the structure's list, and are given only where an element's atoms differ by 0.05 e or more.", "A Bader charge is not an oxidation state: in a salt it's usually smaller, and in an alloy it also counts how the atoms share the space.", "Our own script averages the atoms' charges, and gives any maximum of the density on a bond between two like atoms of a non-metal or metalloid to those atoms.", "The remaining notes are on the crystal's structure and ground state.", "In a crystal of molecules, the gap in r²SCAN+rVV10 was typically 35 to 45% narrower than by G₀W₀ in our tests."], "structure": {"cell": {"a": 11.201, "b": 12.982, "c": 8.484, "beta": 109.35}, "sites": [["C", "4a", 0, 0.0004, 0], ["C", "4a", 0.0121, 0.3589, 0.7974], ["C", "4a", 0.0188, 0.4655, 0.7843], ["C", "4a", 0.1763, 0.0381, 0.7569], ["C", "4a", 0.3009, 0.4479, 0.7256], ["C", "4a", 0.3177, 0.4491, 0.2746], ["C", "4a", 0.3482, 0.0438, 0.0272], ["C", "4a", 0.3881, 0.3768, 0.8179], ["C", "4a", 0.4186, 0.4213, 0.4135], ["C", "4a", 0.4228, 0.1931, 0.1697], ["C", "4a", 0.4366, 0.016, 0.6477], ["H", "4a", 0.0738, 0.3174, 0.9043], ["H", "4a", 0.0867, 0.4897, 0.3802], ["H", "4a", 0.1087, 0.1664, 0.6281], ["H", "4a", 0.1106, 0.1051, 0.1692], ["H", "4a", 0.2291, 0.18, 0.8349], ["H", "4a", 0.2228, 0.422, 0.6191], ["H", "4a", 0.2611, 0.0859, 0.3984], ["H", "4a", 0.2514, 0.3908, 0.2055], ["H", "4a", 0.3818, 0.296, 0.7828], ["H", "4a", 0.4145, 0.2762, 0.1716], ["H", "4a", 0.4397, 0.0991, 0.6358], ["H", "4a", 0.4325, 0.3425, 0.4581], ["O", "4a", 0.0925, 0.316, 0.4258], ["O", "4a", 0.1008, 0.2374, 0.2039], ["O", "4a", 0.2518, 0.2166, 0.442], ["N", "4a", 0.1001, 0.0271, 0.1432], ["N", "4a", 0.1479, 0.2573, 0.3583], ["N", "4a", 0.1691, 0.1386, 0.7382], ["N", "4a", 0.2607, 0.0064, 0.3923], ["N", "4a", 0.3419, 0.1461, 0.0371], ["N", "4a", 0.4864, 0.4021, 0.9527]], "relaxed_in": "r²SCAN+rVV10", "starting_structure": "a measured one from the Crystallography Open Database"}, "values": {"mean_charges_e": {"C": 0.43, "H": 0.24, "O": -0.58, "N": -0.97}, "charges_of_unlike_sites_e": {"C1": 1.0, "C2": -0.02, "C3": -0.02, "C4": 1.78, "C5": -0.03, "C6": -0.04, "C7": 1.0, "C8": 0.53, "C9": -0.02, "C10": 0.56, "C11": -0.01, "H1": 0.07, "H2": 0.09, "H3": 0.53, "H4": 0.52, "H5": 0.52, "H6": 0.11, "H7": 0.53, "H8": 0.07, "H9": 0.1, "H10": 0.07, "H11": 0.11, "H12": 0.11, "O1": -0.54, "O2": -0.61, "O3": -0.6, "N1": -1.35, "N2": 0.88, "N3": -1.34, "N4": -1.36, "N5": -1.32, "N6": -1.32}, "mean_basin_volumes_Å3": {"C": 9.6, "H": 4.9, "O": 16.0, "N": 12.7}}, "ground_state": {"method": "r²SCAN+rVV10", "program": "our DFT code", "energy_above_hull_meV_per_atom": 293, "magnetic_order": "none"}, "notes_on_the_results": {"notes": ["The remaining notes are on the crystal's structure and ground state.", "Its volume ends 6% smaller than in the measured structure from which it began. The calculation leaves out thermal and zero-point expansion."]}, "run_times": {"this_property": ["Our DFT code, r²SCAN+rVV10 single point with Bader charges (64 atoms, 80 k-points): 47 s on 16 vCPUs (AMD EPYC)."]}}